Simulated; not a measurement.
{"fragment": "Al(Me-amd)I", "formula": "AlC4H9N2I", "abbreviations": {"Me-amd": "N,N'-dimethylacetamidinate, C4H9N2"}, "face": "NiAl(110)", "about": "Part of a network of reactions for the thermal atomic layer deposition of NiAl on itself. The slab was cut from the crystal at rev-vdW-DF2's lattice (a = 2.881 Å), and is 6.2 Å thick, with its lowest 50% of atoms held and Al and Ni outermost. In rev-vdW-DF2 it had the lowest surface energy of 8 endings of 5 low-index faces that aren't polar, each in its smallest cell, at chemical potentials midway between those of the film's equilibria with its two neighbouring solids. In rev-vdW-DF2's tests of this slab with Cl, CO and an adatom, a finer k-mesh than the energies' moved an energy of adsorption by up to 0.02 eV (1.2%), a wider cell (where the site was the same) by 0.01 eV (1.1%), and more held layers by 0.04 eV (2.9%), where the percentages are of those energies' mean size.", "method": "Plane-wave PAW DFT. rev-vdW-DF2 made the structures and vibrations, from starts that learned potentials proposed, and r²SCAN+rVV10, optB88-vdW and RPBE are single points on those structures. optB88-vdW is close kin to rev-vdW-DF2, so their agreement shows little, and RPBE has no dispersion, so it binds large fragments too weakly. A star marks what is adsorbed. Each fragment is alone in its cell on a clean face, where a film that grows is crowded and rough. Energies are electronic, with no zero-point energy unless they say so. The slab is Al32Ni32, with its lowest 32 atoms held, in a cell of 0.94 nm² by 25 Å, with a dipole correction. Its k-mesh is 2×2 shifted for structures and 3×3 for energies, which are extrapolated from a Gaussian smearing of 0.2 eV. Each energy had a search for lower electronic states. rev-vdW-DF2's also tested for a magnet, and the other methods have spin only where it found one. Free molecules and solids were relaxed in rev-vdW-DF2 too, in cells and meshes of their own, and each method has one cutoff for them and the slab. Atoms count as bonded within 1.22 times the sum of their covalent radii plus 0.1 Å, and hollows of different stacking aren't told apart. Wavenumbers are with the slab held still, so by the reduced mass the stretch of a bond to one of its atoms is too low, by up to about half where that atom is much the lighter.", "search": "The learned potential PET-MAD relaxed 112 starts, which were made by docking it at random sites. It then tried 96 changes to the lowest. Another learned potential relaxed 144 more starts. DFT relaxed 6 of the proposed structures.", "known_errors": ["Against 9 binding energies of H, O and small molecules on Ru, Rh and Ir, derived from measurements, the mean absolute error was 0.33 eV (29% of the mean size) in rev-vdW-DF2, 0.49 (43%) in r²SCAN+rVV10, 0.33 (29%) in optB88-vdW and 0.29 (25%) in RPBE. In rev-vdW-DF2, all of them were too strong. RPBE's error is mostly that of NH₃ and two alkanes, which it binds too weakly or not at all. In rev-vdW-DF2, 7 differences between them of over 0.2 eV (0.61 on average) were 25% off, and 100% had the right sign. So rev-vdW-DF2 missed our pass mark (0.2 eV and 25%, with differences under 50% off and 85% right in sign). Trends between faces are barely tested. No measured case had a halogen, a precursor or a large ligand, or was on Mo or a compound.", "In all 26 whole reactions that were checked against tabulated enthalpies (of metal halides, carbonyls and RuO₄), all four methods put the way from the gaseous precursor to the film too far uphill, by a mean 1.6 to 1.9 eV a molecule (47% to 57% of the mean size). Their spread doesn't show this error, and how it's shared among the steps is unknown.", "A random 75 early fragments were searched again, about three times as hard and from another seed. In rev-vdW-DF2 that found a state over 0.1 eV lower (3% of a mean formation energy) in 6 of them, by at most 0.8 eV. The larger ones among them had had about 50 to 65 starts on PET-MAD, where later ones have 112."], "first_starts_that_became_something_else_on_PET-MAD": {"Al(Me-amd)* + I*": 12}, "formation_energy_eV": {"reaction": "Al(solid) + 4 CH4(g) + 2 NH3(g) + HI(g) → Al(Me-amd)I* + 7 H2(g)", "rev-vdW-DF2": 0.69, "r²SCAN+rVV10": 1.04, "optB88-vdW": 0.37, "RPBE": 2.99, "range": "2.62 eV, 206% of their mean size (0.67 eV without RPBE)", "signs": "agree"}, "in_rev-vdW-DF2": {"bonded": "Al to 2 Al and 2 Ni; N to 1 Al", "bonds_to_the_slab_Å": {"Al1–Ni(s)": [2.42, 2.65], "Al1–Al(s)": [2.79, 2.93], "N6–Al(s)": [2.23]}, "own_bonds_Å": {"Al1–N6": 1.99, "C2–N6": 1.47, "Al1–C7": 2.44, "N6–C7": 1.39, "C7–C8": 1.49, "Al1–N12": 1.99, "C7–N12": 1.31, "N12–C13": 1.45, "Al1–I17": 2.57}, "bader_charge_e": 0.25, "bader_charges_e": {"Al1": 1.91, "C2": 0.32, "N6": -1.44, "C7": 0.96, "C8": 0.01, "N12": -1.35, "C13": 0.34, "I17": -0.73}, "work_function_eV": {"clean": 4.89, "with_it": 4.03}, "d_band_centre_of_the_bonded_atoms_when_clean_eV": -1.53, "largest_move_of_a_slab_atom_Å": 0.23, "wavenumbers_cm-1": "14 24 44 63 78 79 86 95 112 120 163 194 224 259 279 314 326 358 434 541 565 595 780 908 1004 1033 1091 1099 1109 1139 1186 1292 1349 1381 1402 1409 1415 1422 1428 1435 1444 1586 2900 2909 2919 2968 2974 2988 2992 3014 3057", "poses_and_their_eV_above_it_on_the_structures_mesh": [["Al to 2 Al and 2 Ni; N to 1 Al", 0.0], ["Al to 2 Al and 2 Ni; N to 1 Al (×2)", 0.08], ["Al to 2 Al and 2 Ni; I to 2 Al and 2 Ni", 0.11]], "structure_Å": "Al1 0.00 0.00 1.98; C2 -3.00 0.37 3.03; H3 -2.87 0.23 4.12; H4 -3.84 1.05 2.83; H5 -3.25 -0.61 2.60; N6 -1.75 0.84 2.42; C7 -1.09 1.89 3.06; C8 -1.83 3.03 3.67; H9 -1.17 3.82 4.04; H10 -2.46 2.68 4.50; H11 -2.51 3.46 2.90; N12 0.20 1.70 2.99; C13 1.24 2.61 3.43; H14 0.85 3.57 3.79; H15 1.92 2.81 2.58; H16 1.82 2.13 4.22; I17 0.74 -1.77 3.69; Al(s) -1.88 1.05 0.20; Al(s) 1.60 -1.41 -0.02; Ni(s) 0.67 0.90 -0.16; Ni(s) -0.90 -1.30 -0.15"}, "run_times": ["a search for a fragment's poses with the learned potential PET-MAD (81 atoms): 540 s on 16 vCPUs (AMD EPYC).", "relaxations with a learned potential, and not DFT (81 atoms): 22 s on one shared H100.", "rev-vdW-DF2 relaxation of a slab, 7 runs (64 to 81 atoms): 23 to 334 s each on 16 vCPUs (AMD EPYC).", "rev-vdW-DF2 single point on a slab, with a search for lower electronic states, 3 runs (64 to 81 atoms): 12 to 290 s each on 16 vCPUs (AMD EPYC).", "r²SCAN+rVV10 single point on a slab, with a search for lower electronic states, 2 runs (64 to 81 atoms): 68 to 138 s each on 16 vCPUs (AMD EPYC).", "optB88-vdW single point on a slab, with a search for lower electronic states, 2 runs (64 to 81 atoms): 25 to 44 s each on 16 vCPUs (AMD EPYC).", "RPBE single point on a slab, with a search for lower electronic states, 2 runs (64 to 81 atoms): 17 to 38 s each on 16 vCPUs (AMD EPYC).", "rev-vdW-DF2 force constants of an adsorbate by finite differences in the DFT code, 3 runs (81 atoms): 413 to 655 s each on 16 vCPUs (AMD EPYC)."]}